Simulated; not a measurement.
{"formula": "HfVSi2O7", "space_group": "C2", "property": "band gap", "method": {"name": "HSE06, without phonons or spin–orbit coupling, but for the values that name the coupling", "program": "dft", "known_error": "In our tests on seven magnetic oxides of Ti or V, HSE06's gap was 0.9 to 2.2 eV wider than the measured one."}, "notes": ["Whether the gap is direct is judged in the zone of the magnetic cell, which is twice as large as the crystal's primitive cell and folds its bands.", "Excitations within a partly filled d shell can absorb light far below this gap.", "That is with the moments along c, and is only an estimate, since a magnet's band edges may be other states in the two methods.", "The remaining notes are on the crystal's structure and ground state.", "r²SCAN+U can choose the wrong magnetic order, or give one to a crystal that really has none."], "values": {"band_gap_eV": 3.52, "gap_type": "indirect, but nearly direct", "least_direct_gap_eV": 3.55, "band_gap_with_spin_orbit_eV": 3.5, "sizes_of_the_largest_moments_within_atomic_spheres_μB": {"V": 2.28}}, "structure": {"cell": {"a": 6.549, "b": 8.505, "c": 4.71, "beta": 102.14}, "sites": [["Hf", "2a", 0, 0, 0], ["V", "2a", 0, 0.3754, 0], ["Si", "4c", 0.2219, 0.6847, 0.4091], ["O", "2b", 0, 0.6733, 0.5], ["O", "4c", 0.1119, 0.1847, 0.2809], ["O", "4c", 0.2226, 0.8441, 0.2149], ["O", "4c", 0.2504, 0.0303, 0.7838]], "relaxed_in": "r²SCAN+U (U = 1 eV on V)", "starting_structure": "a calculated one from the Open Quantum Materials Database"}, "ground_state": {"method": "r²SCAN+U", "program": "dft", "energy_above_hull_meV_per_atom": 48, "band_gap_eV": 2.56, "band_gap_with_spin_orbit_eV": 2.55, "magnetic_order": "antiferromagnetic"}, "notes_on_the_results": {"notes": ["The gap with spin–orbit coupling is HSE06's, less the 0.02 eV that the coupling takes from the gap in r²SCAN+U on this structure."]}, "run_times": {"this_property": ["HSE06 single point with band energies (22 atoms, 36 k-points, bands at 5 k-points, spin-polarised): 1.8 min on 16 vCPUs (AMD EPYC)."]}}